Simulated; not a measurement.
{"property": "XPS core-level shifts at a defect", "host": "rock-salt MgO", "formula": "MgO", "space_group": "Fm-3m", "defect": "Al on a site of Mg next to Ga on a site of Mg", "symbol": "Al_Mg–Ga_Mg(0)", "charge": 0, "series": ["Core-level shifts of Al in rock-salt MgO", "Core-level shifts of Ga in rock-salt MgO", "Core-level shifts of the host's atoms around a guest on a site of Mg next to Ga on a site of Mg in rock-salt MgO"], "method": "Every value is calculated by DFT, and not measured, in the plane-wave PAW program VASP 6.6.1. The cell has 160 sites, on a lattice from r²SCAN in our DFT code, with one mean-value k-point, a cutoff of 410 eV, a finer grid for the density than usual and the PAW files Al_GW, Ga_d_GW, Mg_GW and O. The start is the lowest state of this charge in an earlier search of many sites, shapes and spins, in r²SCAN and HSE06. Its relaxation is in the meta-GGA r²SCAN, as a closed shell. That state's bonds, charges and core levels are used to choose at most three atoms, within 5.5 Å of the defect. On that structure, r²SCAN, the screened hybrid HSE06 and the GGA PBEsol give each one's binding energy as the difference of two total energies (ΔSCF), without and with a whole core hole. Its electron leaves the cell, the valence electrons relax, and the atoms and the other core electrons are held. The hole has no spin, and there is no spin–orbit coupling. Such an energy holds a constant of the PAW file, so only its shift is given, from a reference in the same supercell. Our own code aligns each cell with the perfect one by its far atoms' core levels, and takes out the potential of a charged defect's images, as Kumagai and Oba's point charges (Phys. Rev. B 89, 195205) in the crystal's calculated static permittivity. Bader charges are from critic2, with the smooth valence density summed in the whole density's basins, so they can differ from all-electron ones. The warm-ups start from neutral atoms' density, which in a charged cell draws a harmless warning from VASP's mixer (BRMIX).", "definitions": "A positive shift is to a higher binding energy. It's that between two peaks of one sample, with one Fermi level, in the limit of few defects. A defect that moves the Fermi level also moves all the peaks together, which isn't counted. A charged defect's own potential is counted, with no screening by free carriers or by a nearby defect of the other sign. The initial-state part is from the Kohn–Sham core level in the ground state, and the screening part is the rest, which is negative where the electrons screen the hole better than at the reference. The final state is the one that an SCF with a closed shell reached, and there are no satellites, widths or intensities. Few atoms lie beside a dilute defect, so a shift doesn't show that its peak could be seen. A small v is a vacancy.", "lab_check": "This method missed its lab check, whose mark was a mean miss of 25%. On 36 shifts of a host's atom with one or two known bonds changed, r²SCAN's mean miss was 0.63 eV, or 56% of the measured shifts' mean size (59% in HSE06 and 52% in PBEsol). Of the 34 that were measured at 0.3 eV or more, it gave 33 the right sign and 1 almost no shift, but it gave the smaller shift of Si–H in silicon the wrong sign. All are lines of O, C, Si, Ge or As, so no metal's line was checked, and none was measured at a lone defect in a bulk crystal. They are of the same bond at a surface, at an interface or in a film, where its strain, screening and charge differ. Our shift was too large in 13 of the 14 where our defect was charged (mostly O–H), and too small in 15 of the 22 where it was neutral. On 6 shifts between two forms of a guest, mostly in heavily doped or implanted samples, r²SCAN's mean miss was 2.55 eV (89%), with every sign right. Most of that miss is from two shifts in SiO₂ between forms of opposite charge, which it made about 2.5 times too large.", "known_error": "In our tests in r²SCAN, a cell about twice as large moved 35 shifts at 16 charged defects by a mean 0.02 eV (1.5% of their mean size) and at most 0.08, and 12 shifts at 6 neutral ones by a mean 0.04 eV (6%) and at most 0.15, at a deep defect in silicon. A cutoff of 600 eV with harder PAW files for the light elements moved 20 shifts by a mean 0.01 eV (0.7%). Like atoms' core levels in the perfect cells differ by up to 0.04 eV, and mostly by under 0.01, so a shift of under 0.1 eV means little. Searching 61 defects again, with three times the random moves, found a lower state at 7 of their 183 stable charges (4%).", "notes": ["In our tests on a few gas molecules, the frozen core of this PAW file for Al put two Al 2p shifts a mean 0.15 eV (12%) off all-electron ΔSCF's in PySCF."], "lines": [{"line": "Al 2p", "atom": "Al1", "which": "the defect's own Al", "neighbours_in_r²SCAN": "6 O at 1.93 to 2.00 Å", "Bader_charge_in_r²SCAN_e": 2.51, "against": "the line of Al_Mg(+1) in the same crystal", "shift_eV": {"r²SCAN": -0.48, "HSE06": -0.47, "PBEsol": -0.46}, "agreement_between_methods": "The three methods agree on the sign. They span 0.02 eV, or 4% of their mean size.", "parts_in_r²SCAN_eV": {"initial_state": -0.43, "screening": -0.05}, "alignment_and_images_included_in_r²SCAN_eV": -0.31, "reference_sites_in_r²SCAN": [{"neighbours": "6 O at 1.97 Å", "Bader_charge_e": 2.52}]}, {"line": "Ga 2p", "atom": "Ga2", "which": "the defect's own Ga", "neighbours_in_r²SCAN": "6 O at 2.28 to 2.34 Å and 5 Mg at 2.93 to 2.95 Å", "Bader_charge_in_r²SCAN_e": 0.73, "against": "the line of Ga_Mg(+1) in the same crystal", "shift_eV": {"r²SCAN": -2.35, "HSE06": -2.39, "PBEsol": -2.16}, "agreement_between_methods": "The three methods agree on the sign. They span 0.23 eV, or 10% of their mean size.", "parts_in_r²SCAN_eV": {"initial_state": -1.85, "screening": -0.5}, "alignment_and_images_included_in_r²SCAN_eV": -0.33, "reference_sites_in_r²SCAN": [{"neighbours": "6 O at 2.03 Å", "Bader_charge_e": 1.91}]}, {"line": "O 1s", "atom": "O3", "which": "the O whose bonds the defect changes most, or one of several such, which is on or near a site of its own, 1.9 Å from the nearest part of the defect", "neighbours_in_r²SCAN": "1 Al at 1.93 Å, 4 Mg at 1.97 to 2.34 Å and 1 Ga at 2.34 Å", "Bader_charge_in_r²SCAN_e": -1.66, "against": "the line of O in the perfect crystal", "shift_eV": {"r²SCAN": -0.47, "HSE06": -0.44, "PBEsol": -0.38}, "agreement_between_methods": "The three methods agree on the sign. They span 0.09 eV, or 21% of their mean size.", "parts_in_r²SCAN_eV": {"initial_state": -0.01, "screening": -0.46}, "alignment_and_images_included_in_r²SCAN_eV": 0.06, "reference_sites_in_r²SCAN": [{"neighbours": "6 Mg at 2.10 Å", "Bader_charge_e": -1.67}]}], "structure_in_r²SCAN": {"shape": "One Al lies on a 6-fold site of Mg, with 6 O at 1.93 to 2.00 Å. One Ga lies on a 6-fold site of Mg, with 6 O at 2.28 to 2.34 Å and 5 Mg at 2.93 to 2.95 Å. Those two atoms are 3.05 Å apart.", "largest_force_eV_per_Å": 0.02, "triplet_above_the_closed_shell_at_this_structure_and_k_point_eV": 2.55, "nearest_and_most_shifted_atoms": {"columns": "atom, x, y and z (Å from the defect's middle), Bader charge (e), and initial-state shift (eV; Al 2p, Ga 2p, Mg 2p and O 1s) from its own site in the perfect crystal, or for one of the defect's own atoms from its reference", "rows": ["Al1 1.079 0.000 1.080 +2.51 -0.43", "Ga2 -1.079 0.000 -1.080 +0.73 -1.85", "O3 -0.841 0.000 1.252 -1.66 -0.01", "O4 1.249 0.000 -0.842 -1.66 +0.00", "O5 1.076 -1.987 1.075 -1.69 +0.45", "O6 1.076 1.987 1.075 -1.69 +0.45", "O7 1.104 0.000 3.083 -1.69 +0.36", "O8 3.082 0.000 1.106 -1.69 +0.36", "O9 -1.044 0.000 -3.359 -1.63 -0.41", "O10 -3.363 0.000 -1.047 -1.63 -0.42", "O11 -1.032 2.306 -1.036 -1.63 -0.43", "O12 -1.032 -2.307 -1.036 -1.63 -0.43", "Mg13 -3.151 0.000 -3.152 +1.68 +0.01", "Mg14 -3.142 -2.100 -1.048 +1.68 +0.01", "Mg15 -3.142 2.101 -1.048 +1.68 +0.01", "Mg16 -1.045 2.103 -3.145 +1.68 +0.02", "Mg17 -5.318 0.000 -1.051 +1.67 -0.37"]}, "references": {"Al_Mg(+1)": "One Al lies on a 6-fold site of Mg, with 6 O at 1.97 Å.", "Ga_Mg(+1)": "One Ga lies on a 6-fold site of Mg, with 6 O at 2.03 Å."}, "primitive_cell_Å": ["2.1019 -2.1019 0.0000", "-2.1019 0.0000 -2.1019", "2.1019 2.1019 0.0000"], "supercell_matrix": [[1, 4, 5], [-1, -2, 3], [3, -2, -1]], "nearest_image_Å": 12.6}, "run_times": ["r²SCAN relaxation in VASP, with core levels and a triplet's single point, 3 runs (160 atoms): 352 to 793 s each on 16 vCPUs (AMD EPYC).", "r²SCAN relaxation of the perfect cell in VASP, with core levels (160 atoms): 172 s on 16 vCPUs (AMD EPYC).", "r²SCAN single point in VASP, and its Bader charges in critic2, 4 runs (160 atoms): 252 to 402 s each on 16 vCPUs (AMD EPYC, Intel Xeon).", "r²SCAN single points without a core hole and with each, in VASP, from a semilocal warm-up, 4 runs (160 atoms): 283 to 765 s each on 16 vCPUs (AMD EPYC, Intel Xeon).", "HSE06 single point without a core hole, in VASP, from a semilocal warm-up, 4 runs (160 atoms): 544 to 808 s each on 16 vCPUs (AMD EPYC).", "HSE06 single point with a core hole, in VASP, from a semilocal warm-up, 6 runs (160 atoms): 479 to 869 s each on 16 vCPUs (AMD EPYC).", "PBEsol single points without a core hole and with each, in VASP, from a semilocal warm-up, 4 runs (160 atoms): 120 to 658 s each on 16 vCPUs (AMD EPYC, Intel Xeon).", "PBEsol single point without a core hole, in VASP, from a semilocal warm-up (160 atoms): 72 s on 16 vCPUs (AMD EPYC)."]}